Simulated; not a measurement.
{"formula": "MoMnB3", "space_group": "Cmcm", "property": "relaxed structure and formation energy", "method": {"name": "r²SCAN", "program": "dft", "known_error": "On magnetic metals in our tests, it missed measured formation enthalpies by 0.08 eV per atom and volumes by 2% on average. Its competing phases and elements may have used any of our builds. Put on one zero, their energies agreed within 0.13 meV per atom in nine of ten, but about one magnetic run in fifty ended in another state."}, "notes": ["A learned potential took the relaxation's first steps, and DFT finished it. No distortion of lower symmetry was looked for, except any that an order of spins or orbitals brings, so the crystal may be unstable against one.", "The hull is built from a list of measured and predicted phases of these elements, in the same method. Most of those were relaxed by a learned potential and then loosely by DFT, which in a few left the potential's cell as it was.", "In our tests the cohesive energies of 22 transition metals missed by 0.4 eV per atom on average, and a compound carries its elements' errors in proportion.", "The states at the Fermi level are averaged over about 0.1 eV.", "A label such as B1 counts that element's sites, in the structure's order.", "The formation energy is relative to bcc Mo, antiferromagnetic δ-Mn (lower in r²SCAN than its usual form) and α-rhombohedral B.", "Our list of phases has no other structure of this formula, so none was compared.", "r²SCAN can give a metal moments that are too large, or that the real one lacks, and can choose the wrong order."], "structure": {"cell": {"a": 3.117, "b": 18.247, "c": 3.021}, "sites": [["Mo", "4c", 0, 0.0733, 0.25], ["Mn", "4c", 0, 0.7953, 0.25], ["B", "4c", 0, 0.3753, 0.25], ["B", "4c", 0, 0.4752, 0.25], ["B", "4c", 0, 0.6775, 0.25]], "relaxed_in": "r²SCAN", "before_relaxation": {"source": "a calculated one from the Alexandria database", "space_group": "Cmcm", "cell": {"a": 3.123, "b": 18.199, "c": 3.035}, "sites": [["Mo", "4c", 0, 0.0748, 0.25], ["Mn", "4c", 0, 0.7962, 0.25], ["B", "4c", 0, 0.3742, 0.25], ["B", "4c", 0, 0.4753, 0.25], ["B", "4c", 0, 0.6798, 0.25]]}}, "values": {"formation_energy_eV_per_atom": -0.394, "energy_above_hull_meV_per_atom": 63, "cohesive_energy_eV_per_atom": 5.88, "band_gap_eV": 0.0, "states_at_fermi_level_per_eV_per_atom": 0.32, "unenhanced_sommerfeld_coefficient_mJ_per_K2_per_mol_of_atoms": 0.74, "density_g_per_cm3": 7.09, "volume_Å3_per_atom": 8.59, "magnetic_order": "ferromagnetic", "kind_of_order_is_decided_in_this_method": true, "net_moment_μB_per_formula_unit": 2.04, "dimensions_of_bonding": 3, "is_polar": false, "nearest_neighbours_Å": {"B–B": 1.76, "Mn–B": 2.13, "Mo–B": 2.34}, "neighbours": {"Mo": "12 B at 2.34 to 2.46 Å, 2 Mn at 2.83 Å and 6 Mo (2 at 3.02, 2 at 3.07 and 2 at 3.12 Å)", "Mn": "7 B (2 at 2.13, 1 at 2.15 and 4 at 2.23 Å), 6 Mn (4 at 2.73 and 2 at 3.02 Å) and 2 Mo at 2.83 Å", "B1": "3 B (2 at 1.79 and 1 at 1.82 Å), 2 Mn at 2.13 Å and 4 Mo at 2.36 Å", "B2": "3 B (2 at 1.76 and 1 at 1.82 Å) and 6 Mo (4 at 2.34 and 2 at 2.37 Å)", "B3": "2 B at 1.79 Å (115° apart), 5 Mn (1 at 2.15 and 4 at 2.23 Å) and 2 Mo at 2.46 Å"}, "lowest_mixture_of_other_formulas": [{"formula": "MoB2", "space_group": "R-3m", "share_of_atoms": 0.6, "formation_energy_eV_per_atom": -0.449, "structure_is_from": "the Materials Project"}, {"formula": "MnB", "space_group": "Pnma", "share_of_atoms": 0.4, "formation_energy_eV_per_atom": -0.468, "structure_is_from": "the Materials Project"}], "energy_above_that_mixture_meV_per_atom": 63}, "run_times": {"relaxation_and_ground_state": ["The learned potential PET-OMat, first guess at the structure, which DFT may not use (10 atoms): 7 s on 4 vCPUs (AMD EPYC).", "r²SCAN single point, 6 runs (10 atoms): from 8 s (120 k-points, spin-polarised) to 31 s (640 k-points, spin-polarised, light settings) on 4 vCPUs (AMD EPYC), summing to 1.9 min.", "r²SCAN single point, 14 runs (spin-polarised): from 7 s (10 atoms, 800 k-points, light settings) to 37 s (40 atoms, 160 k-points, light settings) on 16 vCPUs (AMD EPYC), summing to 3.7 min.", "r²SCAN relaxation, 6 runs: from 11 s (10 atoms, 480 k-points, 8 steps) to 30 s (20 atoms, 528 k-points, spin-polarised, 7 steps) on 16 vCPUs (AMD EPYC), summing to 1.9 min.", "r²SCAN single point with band energies (10 atoms, 1,056 k-points, bands at 434 k-points, spin-polarised): 22 s on 16 vCPUs (AMD EPYC).", "Together these used 1.7 vCPU-hours."]}}